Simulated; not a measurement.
{"formula": "Pd5Ag2Au5", "space_group": "C2/m", "property": "Bader charges", "method": {"name": "r²SCAN, with Bader's analysis of the density", "program": "our DFT code", "known_error": "In our tests on over 100 crystals, our DFT code's and VASP's mean charges of an element differed by 0.01 e in the median, and by about 0.3 e at most, in perchlorates, where our DFT code's match a calculation with all the electrons."}, "notes": ["A Bader charge is not an oxidation state: in a salt it's usually smaller, and in an alloy it also counts how the atoms share the space.", "Our own script averages the atoms' charges, and gives any maximum of the density on a bond between two like atoms of a non-metal or metalloid to those atoms.", "Electrons between the atoms, as in an electride, count as an atom's unless the density has a maximum there.", "The values leave out spin–orbit coupling."], "values": {"mean_charges_e": {"Pd": 0.01, "Ag": 0.23, "Au": -0.11}, "mean_basin_volumes_Å3": {"Pd": 15.6, "Ag": 15.0, "Au": 17.6}}, "structure": {"cell": {"a": 12.147, "b": 3.98, "c": 9.104, "beta": 117.09}, "sites": [["Pd", "2a", 0, 0, 0], ["Pd", "4i", 0.0848, 0, 0.7491], ["Pd", "4i", 0.1665, 0, 0.4994], ["Ag", "4i", 0.4176, 0, 0.7475], ["Au", "2d", 0, 0.5, 0.5], ["Au", "4i", 0.2495, 0, 0.2542], ["Au", "4i", 0.3354, 0, 0.0012]], "relaxed_in": "r²SCAN", "starting_structure": "a calculated one from the Alexandria database"}, "ground_state": {"method": "r²SCAN", "program": "our DFT code", "energy_above_hull_meV_per_atom": 10, "magnetic_order": "none"}, "run_times": {"this_property": ["Our DFT code, r²SCAN single point with Bader charges (12 atoms, 480 k-points): 45 s on 16 vCPUs (Intel Xeon)."]}}